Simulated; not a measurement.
{"formula": "V4WRu3", "space_group": "Pmmm", "property": "Bader charges", "method": {"name": "r²SCAN, with Bader's analysis of the density", "program": "our DFT code", "known_error": "In our tests on over 100 crystals, our DFT code's and VASP's mean charges of an element differed by 0.01 e in the median, and by about 0.3 e at most, in perchlorates, where our DFT code's match a calculation with all the electrons."}, "notes": ["Sites are numbered by element in the order of the structure's list, and are given only where an element's atoms differ by 0.05 e or more.", "A Bader charge is not an oxidation state: in a salt it's usually smaller, and in an alloy it also counts how the atoms share the space.", "Our own script averages the atoms' charges, and gives any maximum of the density on a bond between two like atoms of a non-metal or metalloid to those atoms.", "Electrons between the atoms, as in an electride, count as an atom's unless the density has a maximum there.", "The values leave out spin–orbit coupling.", "The remaining notes are on the crystal's structure and ground state.", "r²SCAN can give a metal moments that are too large, or that the real one lacks, and can choose the wrong order."], "values": {"mean_charges_e": {"V": 1.02, "W": -0.64, "Ru": -1.15}, "charges_of_unlike_sites_e": {"V1": 0.93, "V2": 1.13, "V3": 1.02, "Ru1": -1.09, "Ru2": -1.18}, "mean_basin_volumes_Å3": {"V": 9.5, "W": 17.7, "Ru": 17.8}}, "structure": {"cell": {"a": 3.01, "b": 4.256, "c": 8.512}, "sites": [["V", "1a", 0, 0, 0], ["V", "1c", 0, 0, 0.5], ["V", "2r", 0, 0.5, 0.2486], ["W", "1f", 0.5, 0.5, 0], ["Ru", "1h", 0.5, 0.5, 0.5], ["Ru", "2s", 0.5, 0, 0.2549]], "relaxed_in": "r²SCAN", "starting_structure": "a calculated one from the Alexandria database"}, "ground_state": {"method": "r²SCAN", "program": "our DFT code", "energy_above_hull_meV_per_atom": 20, "magnetic_order": "ferromagnetic"}, "run_times": {"this_property": ["Our DFT code, r²SCAN single point with Bader charges (8 atoms, 768 k-points, spin-polarised): 45 s on 16 vCPUs (AMD EPYC)."]}}